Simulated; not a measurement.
{"formula": "La2(C4H4O5)2(C2O4)·2H2O", "space_group": "P2_1/c", "property": "a calculation that gave no result", "of": {"calculation": "the study of a defect", "settings": {"put": "vacancy", "on": "La", "light": true}}, "method": {"name": "the study of a defect, for the crystal as relaxed in r²SCAN+rVV10", "program": "VASP 6.6.1"}, "notes": ["The remaining notes are on the crystal's structure and ground state.", "The gap in r²SCAN+rVV10 is typically 20 to 30% too narrow, by our tests."], "structure": {"cell": {"a": 6.924, "b": 17.333, "c": 6.827, "beta": 104.97}, "sites": [["La", "4e", 0.2351, 0.0817, 0.4212], ["H", "4e", -0.0012, 0.1904, 0.8073], ["H", "4e", 0.0622, 0.6998, 0.4581], ["H", "4e", 0.2951, 0.7168, 0.0109], ["H", "4e", 0.3613, 0.0982, 0.9194], ["H", "4e", 0.332, 0.6794, 0.2581], ["H", "4e", 0.4795, 0.5499, 0.6558], ["C", "4e", 0.0237, 0.2258, 0.9455], ["C", "4e", 0.0963, 0.5221, 0.4962], ["C", "4e", 0.2449, 0.2232, 0.0528], ["C", "4e", 0.2342, 0.5966, 0.0219], ["C", "4e", 0.2334, 0.6772, 0.1048], ["O", "4e", 0.0328, 0.6964, 0.1002], ["O", "4e", 0.0703, 0.5649, 0.9361], ["O", "4e", 0.083, 0.5703, 0.3577], ["O", "4e", 0.2519, 0.506, 0.6318], ["O", "4e", 0.309, 0.1588, 0.1301], ["O", "4e", 0.3471, 0.2173, 0.555], ["O", "4e", 0.3862, 0.0731, 0.8007], ["O", "4e", 0.3986, 0.5628, 0.0399]], "relaxed_in": "r²SCAN+rVV10", "starting_structure": "a measured one from the Crystallography Open Database"}, "ground_state": {"method": "r²SCAN+rVV10", "program": "our DFT code", "energy_above_hull_meV_per_atom": 126, "magnetic_order": "none"}, "notes_on_the_results": {"notes": ["Its levels aren't settled, since at a charge of +3, +1 and −1 a run didn't finish or didn't settle."]}, "run_times": {"this_calculation": ["Our DFT code, r²SCAN single point, 2 runs (80 atoms): 10 s (12 k-points) and 21 s (60 k-points) on 16 vCPUs (AMD EPYC).", "Our DFT code, r²SCAN single point with band energies, 3 runs (80 atoms): from 16 s (12 k-points, bands at 12 k-points) to 27 s (12 k-points, bands at 42 k-points) on 16 vCPUs (AMD EPYC), summing to 61 s.", "Our DFT code, HSE06 single point with band energies (80 atoms, 10 k-points, bands at 1 k-point): 4.2 min on 32 vCPUs (AMD EPYC).", "Our DFT code, r²SCAN DFPT Γ-point phonons, permittivity and Born charges with their ground state (80 atoms, 12 k-points, further k-points of its own for the field's response): 5.2 min on 16 vCPUs (AMD EPYC).", "pydefect, finite-size charge corrections, 2 runs: 4 to 5 s each on 4 vCPUs (AMD EPYC)."]}}